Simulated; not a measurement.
{"formula": "NaPN2", "space_group": "I-42d", "property": "infrared spectrum", "method": {"name": "r²SCAN, from the harmonic vibrations at Γ and the Born charges", "program": "dft", "known_error": "In our tests of r²SCAN on 200 measured infrared and Raman lines of 41 crystals, half of the frequencies were within 1.6% and nine in ten within 7%, soft ones worst, but no intensity was compared with a measurement."}, "notes": ["By symmetry, the optical modes are A1 + 3B1, seen in Raman spectra alone; 3B2 + 6E, seen in both Raman and infrared spectra; and 2A2, seen in neither.", "Only a few kinds of bond are examined in naming a mode's motion, so it may also stretch others.", "The lines are at their harmonic, transverse frequencies. Stability away from Γ wasn't calculated. Intensities are areas, averaged over directions and for a mole of the formula as it's written. A relative one has the largest as 100, and is null where symmetry forbids the line. Brackets give the direction of the field that is absorbed. Only the main shares of the kinetic energy are given.", "The remaining notes are on the crystal's structure and ground state.", "The measured crystal that matches it was made under high pressure, and may be only metastable at normal pressure.", "The gap in r²SCAN is typically 20 to 30% too narrow, by our tests."], "structure": {"cell": {"a": 4.959, "c": 6.983}, "sites": [["Na", "4a", 0, 0, 0], ["P", "4b", 0, 0, 0.5], ["N", "8d", 0.3741, 0.25, 0.125]], "relaxed_in": "r²SCAN", "starting_structure": "a measured one from the Crystallography Open Database"}, "values": {"infrared_active_lines": 9, "strongest_line_cm-1": 1029, "its_intensity_km_per_mol": 1967, "total_intensity_km_per_mol": 4920, "highest_polar_longitudinal_frequency_cm-1": 1202, "lines": [{"frequency_cm-1": 150, "symmetry": "B2 (∥ c)", "relative_intensity": 5, "raman_active": true, "kinetic_energy": "Na 72%, N 16%"}, {"frequency_cm-1": 180, "symmetry": "B1", "relative_intensity": null, "raman_active": true, "kinetic_energy": "Na 100%"}, {"frequency_cm-1": 235, "symmetry": "E (⊥ c)", "relative_intensity": 0, "raman_active": true, "kinetic_energy": "Na 68%, N 31%"}, {"frequency_cm-1": 267, "symmetry": "E (⊥ c)", "relative_intensity": 4, "raman_active": true, "kinetic_energy": "Na 74%, P 15%"}, {"frequency_cm-1": 314, "symmetry": "E (⊥ c)", "relative_intensity": 0, "raman_active": true, "kinetic_energy": "N 68%, Na 29%"}, {"frequency_cm-1": 453, "symmetry": "A2", "relative_intensity": null, "raman_active": false, "kinetic_energy": "N 100%"}, {"frequency_cm-1": 496, "symmetry": "A1", "relative_intensity": null, "raman_active": true, "kinetic_energy": "N 100%"}, {"frequency_cm-1": 526, "symmetry": "B2 (∥ c)", "relative_intensity": 24, "raman_active": true, "kinetic_energy": "N 64%, P 35%"}, {"frequency_cm-1": 565, "symmetry": "E (⊥ c)", "relative_intensity": 43, "raman_active": true, "kinetic_energy": "P 59%, N 41%"}, {"frequency_cm-1": 612, "symmetry": "B1", "relative_intensity": null, "raman_active": true, "kinetic_energy": "N 77%, P 22%"}, {"frequency_cm-1": 715, "symmetry": "B1", "relative_intensity": null, "raman_active": true, "kinetic_energy": "P 78%, N 22%", "motion": "stretches P–N"}, {"frequency_cm-1": 761, "symmetry": "E (⊥ c)", "relative_intensity": 24, "raman_active": true, "kinetic_energy": "P 71%, N 29%", "motion": "stretches P–N"}, {"frequency_cm-1": 999, "symmetry": "B2 (∥ c)", "relative_intensity": 48, "raman_active": true, "kinetic_energy": "N 85%", "motion": "stretches P–N"}, {"frequency_cm-1": 1029, "symmetry": "E (⊥ c)", "relative_intensity": 100, "raman_active": true, "kinetic_energy": "N 86%", "motion": "stretches P–N"}, {"frequency_cm-1": 1110, "symmetry": "A2", "relative_intensity": null, "raman_active": false, "kinetic_energy": "N 100%", "motion": "stretches P–N"}]}, "ground_state": {"method": "r²SCAN", "program": "dft", "energy_above_hull_meV_per_atom": 0, "magnetic_order": "none"}, "notes_on_the_results": {"notes": ["The Born charges, as means over directions and each element's atoms, are 1.06 for Na, 4.02 for P and −2.54 for N. A line's dipole needn't follow from the mean Born charges, since their principal values run from −4.10 to −1.66 for N."]}, "run_times": {"this_property": ["r²SCAN DFPT Γ-point phonons, permittivity and Born charges with their ground state (8 atoms, 5×5×5 k-mesh, further k-points of its own for the field's response): 13 s on 4 vCPUs (AMD EPYC 9R45)."]}}